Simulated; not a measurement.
{"formula": "Sr2Ga3Al5", "space_group": "P-4m2", "property": "optical response and colour of a metal", "method": {"name": "r²SCAN", "program": "dft", "known_error": "In our tests on 21 metals, its reflectance near 633 nm missed the measured one by 4 percentage points in the median, but by 19 to 28 in copper, TiN and AuAl₂, and in an earlier test by 38 in VN."}, "notes": ["The spectrum is that of independent particles, without local fields or spin–orbit coupling. The free electrons' damping isn't calculated, but taken as 0.1 eV. The transitions between bands are smeared by 0.1 eV, and their lifetimes, which would smooth peaks and dips, are left out.", "A reflectance is a flat surface's at normal incidence, and the colour is that of its mirror reflection in daylight. They and ε are means over polarisations. The film is free-standing and has that mean ε, and the sunlight is AM1.5G. The sphere is far smaller than the wavelength, and a value for a range is a mean over photon energy.", "The lowest plasmon is taken as the first energy at which ε₁ rises through zero with an ε₂ under 2, or under 5 if that zero is sharp. The strongest peak of energy loss can lie far higher. Over 8 eV ε₁ often grazes zero, so the plasmon can be many eV wide, and another zero could have counted. Its energy hasn't been tested against measurement."], "structure": {"cell": {"a": 4.419, "c": 11.007}, "sites": [["Sr", "2g", 0, 0.5, 0.2451], ["Ga", "1a", 0, 0, 0], ["Ga", "2g", 0, 0.5, 0.8691], ["Al", "1b", 0.5, 0.5, 0], ["Al", "1c", 0.5, 0.5, 0.5], ["Al", "1d", 0, 0, 0.5], ["Al", "2g", 0, 0.5, 0.6369]], "relaxed_in": "r²SCAN", "starting_structure": "a calculated one from the Alexandria database"}, "values": {"unscreened_plasma_energy_of_free_electrons_eV": 4.24, "least_unscreened_plasma_energy_over_polarisations_eV": 2.07, "polarisation_of_plasmon_and_onset": "across c", "lowest_plasmon_eV": 12.96, "interband_onset_eV": null, "reflectance_percent": {"450 nm": 65, "550 nm": 60, "633 nm": 59, "650 nm": 58}, "permittivity_at_633_nm": {"ε1": 7.4, "ε2": 33}, "interband_ε2": {"0.5 eV": 30, "0.75 eV": 18, "1 eV": 19, "1.25 eV": 20, "1.5 eV": 23, "2 eV": 33, "3 eV": 20, "5 eV": 4.1}, "colour_CIELAB": {"L*": 82, "a*": 1, "b*": -4, "C*": 4}, "sunlight_absorbed_by_an_opaque_piece_percent": 40, "daylight_through_a_10_nm_film_percent": 13, "width_of_hyperbolic_range_eV": 0.26, "absorption_of_a_small_sphere_in_water_um2_per_um3": {"400 to 700 nm": 9.4, "700 to 1350 nm": 4.7}, "mean_interband_ε2_from_800_to_2500_nm": 21}, "ground_state": {"method": "r²SCAN", "program": "dft", "energy_above_hull_meV_per_atom": 34, "magnetic_order": "none"}, "notes_on_the_results": {"notes": ["The free electrons' plasma energy is 4.24 eV (5.0 across c and 2.1 along c). The plasmon is given for light polarised across c, where the crystal conducts best. That polarisation's ε₁ first rises through zero at 1.30 eV, but with an ε₂ of 20 that is too damped to count as a plasmon. The lowest zero that is sharp, or has little loss, is the plasmon at 12.96 eV.", "Up to 8 eV, the mean ε₂ of the transitions between bands has a local peak of 33 at 2.0 eV. For light polarised across c, the ε₂ of the transitions between bands is already over 1 at 0.3 eV, the lowest energy that is looked at, so no onset is given. A clear window, in which it stays under 1 just above the plasmon, is looked for only where the plasmon lies under 5 eV.", "The absorption of a small sphere of it in water has no strong, clear peak between 0.5 and 5 eV, but rises to 87 μm² per μm³ by 5 eV. The sphere's plasmon needs ε₁ near −3.5 and a small ε₂.", "From 0.60 eV to 0.86 eV the crystal is hyperbolic: ε₁ is negative for one polarisation and positive for another, and in both larger in size than ε₂. The loss matters least at 0.70 eV, where ε is −49 + 31i across c and 20 + 12i along c. Its lower end is set by the positive ε₁, and just beyond it ε is 12 + 12i along c. Its upper end is set by the negative ε₁, and just beyond it ε is −24 + 25i across c.", "The remaining notes are on the crystal's structure and ground state.", "Another structure of this formula, one from Alexandria in space group Ibam, lies 22 meV per atom below the crystal."]}, "run_times": {"this_property": ["r²SCAN single point with independent-particle optics (10 atoms, 294 k-points, 147-point k-mesh for the optics, 111 bands, k·p interpolation between the k-points): 61 s on 4 vCPUs (AMD EPYC)."]}}